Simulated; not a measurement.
{"formula": "Sr2Pt5Au5", "space_group": "Pmmm", "property": "optical response and colour of a metal", "method": {"name": "r²SCAN", "program": "dft", "known_error": "In our tests on 21 metals, its reflectance near 633 nm missed the measured one by 4 percentage points in the median, but by 19 to 28 in copper, TiN and AuAl₂, and in an earlier test by 38 in VN."}, "notes": ["The spectrum is that of independent particles, without local fields or spin–orbit coupling. The free electrons' damping isn't calculated, but taken as 0.1 eV. The transitions between bands are smeared by 0.1 eV, and their lifetimes, which would smooth peaks and dips, are left out.", "A reflectance is a flat surface's at normal incidence, and the colour is that of its mirror reflection in daylight. They and ε are means over polarisations. The film is free-standing and has that mean ε, and the sunlight is AM1.5G. The sphere is far smaller than the wavelength, and a value for a range is a mean over photon energy.", "r²SCAN puts the filled d bands of Au too high, so any transitions from them begin too low, in a true metal by some tenths of an eV.", "The lowest plasmon is taken as the first energy at which ε₁ rises through zero with an ε₂ under 2, or under 5 if that zero is sharp."], "values": {"unscreened_plasma_energy_of_free_electrons_eV": 4.18, "least_unscreened_plasma_energy_over_polarisations_eV": 3.49, "polarisation_of_plasmon_and_onset": "along a", "lowest_plasmon_eV": null, "interband_onset_eV": null, "reflectance_percent": {"450 nm": 54, "550 nm": 57, "633 nm": 58, "650 nm": 58}, "permittivity_at_633_nm": {"ε1": -4.0, "ε2": 22}, "interband_ε2": {"0.5 eV": 26, "0.75 eV": 19, "1 eV": 25, "1.25 eV": 35, "1.5 eV": 31, "2 eV": 21, "3 eV": 11, "5 eV": 4.7}, "plasmonic_quality_−ε1/ε2_at_633_nm": 0.19, "colour_CIELAB": {"L*": 80, "a*": 1, "b*": 3, "C*": 3}, "sunlight_absorbed_by_an_opaque_piece_percent": 42, "daylight_through_a_10_nm_film_percent": 24, "width_of_hyperbolic_range_eV": 0.0, "absorption_of_a_small_sphere_in_water_um2_per_um3": {"400 to 700 nm": 17, "700 to 1350 nm": 4.4}, "mean_interband_ε2_from_800_to_2500_nm": 27}, "structure": {"cell": {"a": 4.508, "b": 5.507, "c": 9.613}, "sites": [["Sr", "1a", 0, 0, 0], ["Sr", "1g", 0, 0.5, 0.5], ["Pt", "1d", 0.5, 0, 0.5], ["Pt", "4v", 0.5, 0.251, 0.2542], ["Au", "1f", 0.5, 0.5, 0], ["Au", "2q", 0, 0, 0.3325], ["Au", "2r", 0, 0.5, 0.1747]], "relaxed_in": "r²SCAN", "starting_structure": "a calculated one from the Alexandria database"}, "ground_state": {"method": "r²SCAN", "program": "dft", "energy_above_hull_meV_per_atom": 0, "magnetic_order": "none"}, "notes_on_the_results": {"notes": ["The free electrons' plasma energy is 4.18 eV (5.0 along a, 3.9 along b and 3.5 along c). The plasmon is given for light polarised along a, where the crystal conducts best. That polarisation's ε₁ first rises through zero at 0.79 eV, but with an ε₂ of 26 that is too damped to count as a plasmon. That polarisation has no plasmon up to 24 eV.", "Up to 8 eV, the mean ε₂ of the transitions between bands has a local peak of 35 at 1.3 eV. For light polarised along a, the ε₂ of the transitions between bands is already over 1 at 0.3 eV, the lowest energy that is looked at, so no onset is given.", "At 633 nm, by axis, ε is −13 + 29i along a, −3.8 + 16i along b and 5.0 + 20i along c. Depending on the polarisation, it reflects 69% along a, 55% along b and 51% along c, a contrast of 18 points.", "The absorption of a small sphere of it in water has no strong, clear peak between 0.5 and 5 eV, but rises to 80 μm² per μm³ by 5 eV. The sphere's plasmon needs ε₁ near −3.5 and a small ε₂.", "From 5.09 eV to 6.61 eV, ε₁ is negative for one polarisation and positive for another, and that is the widest of several such stretches. But to count as hyperbolic it has to be larger in size than ε₂ in both, and no such range is 0.05 eV wide. Within that stretch it comes nearest at 5.96 eV, where ε is −0.52 + 4.1i along a, 0.88 + 4.6i along b and 0.59 + 4.6i along c."]}, "run_times": {"this_property": ["r²SCAN single point with independent-particle optics (12 atoms, 252 k-points, 126-point k-mesh for the optics, 208 bands, k·p interpolation between the k-points): 3.0 min on 4 vCPUs (Intel Xeon)."]}}